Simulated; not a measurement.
{"formula": "Li3PaGe2Se6", "space_group": "C2/m", "property": "refractive index and optical absorption", "method": {"name": "r²SCAN by independent particles, moved to HSE06's gap, without excitons, local fields, phonons or spin–orbit coupling", "program": "dft", "known_error": "In our tests on 54 crystals with direct gaps over 1.2 eV, it missed the refractive index measured below the gap by 3% on average, while Abbe numbers were about a quarter too high, and absorption near the edge was often only half the measured."}, "notes": ["If p, d or f levels of Pa form a band edge, spin–orbit coupling mixes them, which can brighten a weak or forbidden transition, though not one that parity forbids. r²SCAN misplaces the f levels of Pa, so the transitions from or to them are unreliable.", "The onsets share the error of HSE06's gap. In our three tests on gaps that end in an empty f level, HSE06 without spin–orbit coupling lay 0 to 1.1 eV above the measured optical gap.", "Coordinates of k are in the reciprocal axes of the conventional cell.", "The remaining notes are on the crystal's structure and ground state.", "Few compounds of Pa have been made, so a missing competing phase is likelier than usual.", "With spin–orbit coupling a gap in r²SCAN is usually too narrow, so it needn't be nearer the real one than the gap without."], "caution": "Some of these results are doubtful; see the notes after them.", "structure": {"cell": {"a": 6.994, "b": 12.116, "c": 6.754, "beta": 110.15}, "sites": [["Li", "2a", 0, 0, 0], ["Li", "4g", 0, 0.3281, 0], ["Pa", "2d", 0, 0.5, 0.5], ["Ge", "4h", 0, 0.1651, 0.5], ["Se", "4i", 0.2524, 0, 0.7444], ["Se", "8j", 0.2467, 0.3362, 0.7472]], "relaxed_in": "r²SCAN", "starting_structure": "a calculated one from the Alexandria database"}, "values": {"refractive_index_at_long_wavelengths": 2.98, "electronic_permittivity": 8.88, "refractive_index_at_589_nm": 3.46, "refractive_index_at_589_nm_by_polarisation": {"perpendicular to the ab plane": 3.07, "along a": 3.63, "along b": 3.64}, "birefringence_at_long_wavelengths": 0.335, "birefringence_at_589_nm": 0.565, "abbe_number": null, "onset_of_direct_absorption_at_1_per_μm_eV": 2.16, "onset_above_band_gap_eV": 0.42, "onset_of_direct_absorption_at_10_per_μm_eV": 2.49, "direct_absorption_at_589_nm_per_μm": 0.64, "efficiency_of_an_ideal_solar_cell_0.5_μm_thick_by_direct_absorption_percent": 16.4}, "ground_state": {"method": "r²SCAN", "program": "dft", "energy_above_hull_meV_per_atom": 32, "magnetic_order": "none"}, "notes_on_the_results": {"notes": ["Every transition is moved up by 0.74 eV, which makes the least direct gap 1.87 eV, as in HSE06. The band gap in HSE06 is 1.74 eV, and without phonons nothing is absorbed between the two.", "The transition across r²SCAN's least direct gap, at the zone-boundary point k = (0, 1, 0), is forbidden or nearly so: its Kane energy 2|p|²/m is under 0.01 eV. The first transition at that point whose mean Kane energy is 1 eV or more lies 1.57 eV higher.", "The polarisations' onsets lie close together: their spread, from where one reaches 1 per μm to where all do, is 0.07 eV.", "Up to 9 eV, the mean ε₂, smoothed by 0.1 eV, has peaks of 14 at 4.0 eV, 16 at 5.2 eV and 6.0 at 8.0 eV.", "Light of 589 nm lies above the direct gap, so the index there is the real part of a complex one, which we haven't tested and which can change fast with the wavelength. The mean index rises by 0.3867 from 656 to 486 nm, for an Abbe number of 6.4, which doesn't count, since the crystal absorbs at or near those wavelengths.", "Sunlight (AM1.5G) offers 21.4 mA/cm² above the band gap of 1.74 eV, of which a film 500 nm thick on a mirror, with no reflection at its front, absorbs 12.5 by direct transitions. With only the radiative loss of a perfect absorber with that gap, a film's efficiency would be 16.4%.", "Spin–orbit coupling, which is left out, narrows the least direct gap by 0.15 eV, and may move the onsets by as much. The absorption at 589 nm could then be much stronger.", "The remaining notes are on the crystal's structure and ground state.", "At its size, the gap in r²SCAN is typically 20 to 40% too narrow, by our tests, and can be under half the real one."]}, "run_times": {"this_property": ["HSE06 single point with band energies (12 atoms, 4×4×4 k-mesh, bands at 2 k-points): 2.3 min on 16 vCPUs (Intel Xeon).", "r²SCAN single point with independent-particle optics (12 atoms, 4×4×4 k-mesh, 136 bands, k·p interpolation between the k-points): 2.2 min on 4 vCPUs (Intel Xeon).", "r²SCAN single point with independent-particle optics (12 atoms, 4×4×4 k-mesh, 1 k-point for the optics, 30 empty bands): 54 s on 4 vCPUs (Intel Xeon).", "Together these used 49 vCPU-minutes."]}}